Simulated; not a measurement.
{"formula": "Pa4NpO10", "space_group": "R-3m", "property": "electric field gradients and quadrupole couplings", "method": {"name": "r²SCAN", "program": "dft", "known_error": "In our tests on 74 crystals, none a known magnet or with a U, 83 quadrupole couplings lay typically 10% from the measured ones, but small ones can be far off, and in four salts with nearly degenerate d orbitals Fe's Mössbauer splittings were mostly 1.6 to 3 times too large."}, "notes": ["The gradients are for atoms at rest. Vzz is the tensor's principal value of largest size. A coupling is the size of eQVzz/h, for the isotope's tabulated quadrupole moment Q (Stone, IAEA, INDC(NDS)-0833, 2021). A site's number counts its element's sites in the structure's order.", "Spin–orbit coupling is left out, which can move the gradients at and beside Pa and Np. In our tests it moved some heavy elements' by next to nothing, and Bi's in Bi₂Se₃ by over half.", "The gradients are those of the magnetic state, whose order, uneven filling of the orbitals or slight distortion can give a site a gradient or an asymmetry that the structure's symmetry forbids. Where it makes a site's atoms differ, the largest is given. An NQR line leaves out the hyperfine field of that order, which would split it.", "The remaining notes are on the crystal's structure and ground state.", "Few compounds of Pa have been made, so a missing competing phase is likelier than usual.", "A partly filled 5f shell has several states in r²SCAN, and a calculation can end in one that is up to 0.1 eV per atom above the lowest, with another gap and another ranking of the magnetic orders.", "The ground state's moments on protactinium and neptunium are the spins alone, without the orbital moments that spin–orbit coupling brings. The real moments on protactinium and neptunium, and their order, may be quite different, or they may vanish.", "r²SCAN can give a metal moments that are too large, or that the real one lacks, and can choose the wrong order."], "caution": "The crystal's structure or ground state is in some doubt; see the notes after the results.", "values": {"sites": {"Pa1": {"Vzz_1e21_V_per_m2": null}, "Pa2": {"Vzz_1e21_V_per_m2": null}, "Np": {"Vzz_1e21_V_per_m2": null}, "O1": {"Vzz_1e21_V_per_m2": -0.42, "asymmetry": 0.14, "Vzz_axis": "towards a neighbouring Np", "isotope": "17O", "quadrupole_coupling_size_MHz": 0.263, "highest_NQR_line_MHz": 0.078}, "O2": {"Vzz_1e21_V_per_m2": -0.1, "asymmetry": 0.45, "Vzz_axis": "towards a neighbouring Pa", "isotope": "17O", "quadrupole_coupling_size_MHz": 0.062, "highest_NQR_line_MHz": 0.018}, "O3": {"Vzz_1e21_V_per_m2": 0.28, "asymmetry": 0.15, "Vzz_axis": "towards a neighbouring Pa", "isotope": "17O", "quadrupole_coupling_size_MHz": 0.172, "highest_NQR_line_MHz": 0.051}, "O4": {"Vzz_1e21_V_per_m2": -0.57, "asymmetry": 0.53, "Vzz_axis": "along c (towards a neighbouring Pa)", "isotope": "17O", "quadrupole_coupling_size_MHz": 0.355, "highest_NQR_line_MHz": 0.101}, "O5": {"Vzz_1e21_V_per_m2": 0.08, "asymmetry": 0.78, "Vzz_axis": "at 37° to its shortest bond (to Pa)", "isotope": "17O", "quadrupole_coupling_size_MHz": 0.049, "highest_NQR_line_MHz": 0.013}}}, "structure": {"cell": {"a": 3.881, "c": 47.195}, "sites": [["Pa", "6c", 0, 0, 0.2001], ["Pa", "6c", 0, 0, 0.3996], ["Np", "3a", 0, 0, 0], ["O", "6c", 0, 0, 0.0529], ["O", "6c", 0, 0, 0.1501], ["O", "6c", 0, 0, 0.2491], ["O", "6c", 0, 0, 0.353], ["O", "6c", 0, 0, 0.4505]], "relaxed_in": "r²SCAN", "starting_structure": "a calculated one from the Alexandria database"}, "ground_state": {"method": "r²SCAN", "program": "dft", "energy_above_hull_meV_per_atom": 14, "magnetic_order": "ferromagnetic", "kind_of_order_is_decided_in_this_method": false}, "notes_on_the_results": {"notes": ["In 10²¹ V/m², Vzz comes out as −6.54 (asymmetry 0.62) at Pa1, −6.56 (asymmetry 0.41) at Pa2 and −7.15 (asymmetry 0.45) at Np. That isn't given as a value, since the f shell may be partly filled, and this calculation can't be relied on for which of its orbitals are filled.", "By Löwdin's projections, O1's p orbital along the axis of Vzz holds 1.62 electrons, and the two across it 1.59 each on average; O3's p orbital along the axis of Vzz holds 1.60 electrons, and the two across it 1.61 each on average; O4's p orbital along the axis of Vzz holds 1.60 electrons, and the two across it 1.61 each on average. These counts move charge from anions to cations, so they compare only between sites with like neighbours, and to about 0.03 electron. In our tests an imbalance of under 0.2 electron followed the gradient poorly.", "The remaining notes are on the crystal's structure and ground state.", "The crystal lies 14 meV per atom above another structure of this formula, one built by analogy in space group C2/m.", "A distortion to a lower symmetry strains the crystal by up to 0.2%, which is averaged out in the structure that is given.", "r²SCAN puts the filled 5f levels of protactinium and neptunium too high and the empty ones too low, which can close a gap, and then makes its magnetic order unreliable. Such salts are usually insulators, so the real crystal may well have a gap."]}, "run_times": {"this_property": ["r²SCAN single point with electric field gradients, 2 runs (30 atoms, spin-polarised): 31 min (264 k-points) and 41 min (140 k-points) on 32 vCPUs (Intel Xeon).", "r²SCAN single point with electric field gradients, with its SCF unconverged, 2 runs (30 atoms, 140 k-points, spin-polarised): 5.7 to 32 min each on 16 vCPUs.", "r²SCAN single point (30 atoms, 252 k-points, spin-polarised): 13 min on 32 vCPUs (Intel Xeon).", "Together these used 55 vCPU-hours."]}}